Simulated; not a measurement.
{"formula": "Cu2Cr3NbS8", "space_group": "Pmna", "property": "orbital make-up of the electronic states", "method": {"name": "r²SCAN, with Löwdin's projections of the states", "program": "our DFT code", "known_error": "In our tests on 61 crystals, our DFT code and VASP agreed within 0.05 eV on a centre and 1 point on a share nine times in ten, but another choice of orbitals often changes a share by 10 to 60% of itself, and typically moves a centre by 0.1 eV, or by 0.3 for an early metal's d and 0.7 for a metal's p."}, "notes": ["Our DFT code projects the states on free atoms' orbitals, made orthogonal by Löwdin's method, and our own script averages over energy, so counts and shares are approximate.", "A shell's centre is the mean energy of the middle 80% of its filled states, over all its element's atoms, and its marks are the means around their 10% and 90% points. Its count includes its share of the bonds, so a formally empty shell has one too.", "Energies are from the Fermi level, and states are counted down to −12 eV, or −17 for Cr 3d, Nb 4d and S 3p. A shell may have gaps between its marks, so its centre is a mean and needn't be a level. Weight in a distant band can pull a mark far out, and the centre too.", "Densities of states are of both spins, and are converged to about 5%, except beside narrow peaks and in dips. Those at the Fermi level are averaged over about 0.1 eV, so beside a steep edge they take in its tail.", "The rest of the states lies in shells that aren't named, such as most elements' outer s, or in no orbital, as between the atoms. Most metals' empty p shells aren't projected on, so their neighbours' counts and shares take in part of that weight.", "The remaining notes are on the crystal's structure and ground state.", "r²SCAN can give a metal moments that are too large, or that the real one lacks, and can choose the wrong order."], "caution": "The crystal's structure or ground state is in some doubt; see the notes after the results.", "structure": {"cell": {"a": 7.098, "b": 6.964, "c": 9.931}, "sites": [["Cu", "4h", 0, 0.2335, 0.3744], ["Cr", "2a", 0, 0, 0], ["Cr", "4g", 0.25, 0.7438, 0.25], ["Nb", "2d", 0, 0.5, 0], ["S", "4h", 0, 0.0258, 0.7595], ["S", "4h", 0, 0.4954, 0.7526], ["S", "8i", 0.2409, 0.2456, 0.9934]], "relaxed_in": "r²SCAN", "starting_structure": "a calculated one from the Materials Project"}, "values": {"filled_shells": {"Cu 3d": {"electrons_per_atom": 9.6, "centre_eV": -2.28, "lower_mark_eV": -4.3, "upper_mark_eV": -1.1}, "Cr 3d": {"electrons_per_atom": 4.7, "centre_eV": -2.64, "lower_mark_eV": -5.8, "upper_mark_eV": -1.1}, "Nb 4d": {"electrons_per_atom": 3.7, "centre_eV": null, "lower_mark_eV": null, "upper_mark_eV": -1.3}, "S 3p": {"electrons_per_atom": 4.7, "centre_eV": -3.8, "lower_mark_eV": -5.8, "upper_mark_eV": -1.3}}, "states_at_the_fermi_level_per_eV_per_atom": 0.019, "mean_states_per_eV_per_atom_in_ranges_from_the_fermi_level": {"−1.5 to 0 eV": 0.62, "−0.3 to 0 eV": 0.078, "0 to 0.3 eV": 0.079, "0 to 1.5 eV": 0.32}, "shares_at_the_fermi_level_percent": {"S 3p": 41, "Nb 4d": 28, "Cu 3d": 15, "Cr 3d": 9, "the rest": 7}, "states_at_the_fermi_level_per_eV_per_atom_of_its_element": {"Cu 3d": 0.02, "Cr 3d": 0.007, "Nb 4d": 0.073, "S 3p": 0.013}}, "ground_state": {"method": "r²SCAN", "program": "our DFT code", "energy_above_hull_meV_per_atom": 0, "magnetic_order": "antiferromagnetic"}, "notes_on_the_results": {"notes": ["Part of Nb 4d lies far down, among the s bands, which pull its lower mark down to −10.4 eV, and can pull its centre too, which comes out at −4.30 eV, so neither is given as a value.", "Within 1.5 eV of the Fermi level the density of states, per eV and atom and averaged over about 0.1 eV, is highest (1.24) at −1.35 eV. It stays above half of that from −2.88 to −0.83 eV, which reaches beyond those 1.5 eV. Within 1.5 eV of the Fermi level it is lowest (0.019) at the Fermi level.", "The remaining notes are on the crystal's structure and ground state.", "The crystal's relaxation began in space group P222_1 with 28 atoms in the primitive cell, and ended within 0.03 Å of the higher symmetry of space group Pmna.", "The ground state's bands, in r²SCAN, touch or overlap only slightly, and that functional can close a real gap."]}, "run_times": {"this_property": ["Our DFT code, r²SCAN single point with density of states (56 atoms, 60 k-points, 350-point k-mesh for the density of states, spin-polarised): 15 min on 16 vCPUs (AMD EPYC)."]}}